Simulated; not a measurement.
{"formula": "MgPdPt6", "space_group": "P4/mmm", "property": "Bader charges", "method": {"name": "r²SCAN, with Bader's analysis of the density", "program": "our DFT code", "known_error": "In our tests on over 100 crystals, our DFT code's and VASP's mean charges of an element differed by 0.01 e in the median, and by about 0.3 e at most, in perchlorates, where our DFT code's match a calculation with all the electrons."}, "notes": ["Sites are numbered by element in the order of the structure's list, and are given only where an element's atoms differ by 0.05 e or more.", "A Bader charge is not an oxidation state: in a salt it's usually smaller, and in an alloy it also counts how the atoms share the space.", "Our own script averages the atoms' charges, and gives any maximum of the density on a bond between two like atoms of a non-metal or metalloid to those atoms.", "Electrons between the atoms, as in an electride, count as an atom's unless the density has a maximum there.", "The values leave out spin–orbit coupling."], "structure": {"cell": {"a": 3.916, "c": 7.909}, "sites": [["Mg", "1a", 0, 0, 0], ["Pd", "1b", 0, 0, 0.5], ["Pt", "1c", 0.5, 0.5, 0], ["Pt", "1d", 0.5, 0.5, 0.5], ["Pt", "4i", 0, 0.5, 0.2476]], "relaxed_in": "r²SCAN", "starting_structure": "a calculated one from the Alexandria database"}, "values": {"mean_charges_e": {"Mg": 1.66, "Pd": 0.18, "Pt": -0.31}, "charges_of_unlike_sites_e": {"Pt1": -0.48, "Pt2": -0.11, "Pt3": -0.31}, "mean_basin_volumes_Å3": {"Mg": 4.8, "Pd": 13.6, "Pt": 17.1}}, "ground_state": {"method": "r²SCAN", "program": "our DFT code", "energy_above_hull_meV_per_atom": 13, "magnetic_order": "none"}, "notes_on_the_results": {"notes": ["The remaining notes are on the crystal's structure and ground state.", "Another structure of this formula, one built by analogy with a form of LiPdPt₆, in space group Fm-3m, lies 11 meV per atom below the crystal."]}, "run_times": {"this_property": ["Our DFT code, r²SCAN single point with Bader charges (8 atoms, 810 k-points): 23 s on 4 vCPUs (Intel Xeon)."]}}